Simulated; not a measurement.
{"formula": "LiCa3OsO6", "space_group": "R-3c", "property": "lattice thermal conductivity", "of": {"temperature_K": 600}, "method": {"name": "the phonons' Boltzmann equation with three-phonon, four-phonon and isotope scattering but none by spins, and wave-like tunnelling between branches, on forces from r²SCAN", "program": "The DFT code, phono3py 4.13 and FourPhonon 1.3, with our own scripts for the force constants", "known_error": "In our tests near 300 K, some in PBEsol, crystals that were too anharmonic for this method or had imaginary modes came out at 0.3 to 4 times the measured value."}, "notes": ["The forces are those of the antiferromagnetic state that was calculated, at 0 K. Heat that the spins carry is left out, and so is their scattering of phonons. That scattering would lower the lattice's part, above all where the spins are disordered. In our test at 300 K, MnF₂, MnO and MnTe, and NiO and Fe₂O₃ with a U, came out at 0.7 to 1.4 times their measured conductivities, but Cr₂O₃ at 3.4 times.", "Wavevectors q are in the reciprocal axes of the conventional cell.", "The values leave out spin–orbit coupling.", "The remaining notes are on the crystal's structure and ground state.", "With spin–orbit coupling a gap in r²SCAN is usually too narrow, so it needn't be nearer the real one than the gap without.", "The magnetic orders were compared without spin–orbit coupling, which is strong on Os, and can change which is lowest.", "r²SCAN can choose the wrong magnetic order, or give one to a crystal that really has none."], "caution": "Some of these results are doubtful; see the notes after them.", "values": {"conductivity_W_per_m_K": null}, "structure": {"cell": {"a": 9.254, "c": 10.748}, "sites": [["Li", "6a", 0, 0, 0.25], ["Ca", "18e", 0.3542, 0, 0.25], ["Os", "6b", 0, 0, 0], ["O", "36f", 0.0288, 0.1847, 0.3937]], "relaxed_in": "r²SCAN", "starting_structure": "a measured one from the Crystallography Open Database"}, "ground_state": {"method": "r²SCAN", "program": "dft", "energy_above_hull_meV_per_atom": 0, "magnetic_order": "antiferromagnetic"}, "notes_on_the_results": {"notes": ["The conductivity isn't settled, since at 600 K the calculated widths of its phonons are on average 13.3% of their frequencies, and we trust this perturbation theory only up to 8%. Without four-phonon scattering, whose calculated rates are unsure once they are so high, the mean width would be 6.8%. The fitted force constants give no imaginary phonon.", "The solution itself came to 1.74 W/(m K), as a mean over directions. That and the figures below may be far off, and count as no values. In our tests, crystals that were too anharmonic mostly came out at 0.4 to 0.9 times their measured conductivities, but CuI at 4 times. The force constants were fitted to the forces in 64 randomly displaced supercells, with Born charges found by perturbation theory with PBEsol+U, on the crystal as relaxed in that, with a U of 2.5 eV on Os.", "By direction, the solution came to 1.59 W/(m K) in the plane of a and b, and 2.04 along c.", "The heat capacity is 3.22 MJ/(m³ K). In displacements as large as classical thermal motion's, the cubic forces are 23% of the harmonic ones. The strongest bonds set that figure, which says little of a loosely held atom. Over all the modes, most of which carry little heat, the phonons' widths are on average 13.3% of their frequencies, and would be 6.8% without four-phonon scattering. Four-phonon collisions make 22% of the scattering of those that carry the heat.", "Half of the heat is carried by phonons below 61 cm⁻¹, and nine tenths below 262, in a spectrum that reaches 743 and whose widest gap runs from 433 to 551. Half is carried by free paths of over 8.2 nm, in modes that hold 0.46% of the heat capacity. Half is carried by phonons that are faster than 3.3 km/s, and half by those that live longer than 2.4 ps. These medians follow whichever modes still carry the heat, so more scattering can raise them.", "By frequency, in steps of 100 cm⁻¹ from zero, the shares of the heat are 76, 11, 4, 3, 0 and 2%, with 4% above 600. By branch, counted from the lowest at each wavevector, the first 6 carry 20, 29, 27, 3, 2 and 1%, and the other 60 together 17%.", "These are the 8 modes with the largest shares of the heat on this mesh of 375 wavevectors, each with its number of equivalent wavevectors, its frequency, speed and lifetime, and their joint share: branch 3 at q = (1/5, 0, 0), ×6, 49 cm⁻¹, 5.7 km/s, 4.4 ps, 6.9%; branch 2 at q = (1/5, 0, 1/5), ×6, 38 cm⁻¹, 3.6 km/s, 7.9 ps, 4.0%; branch 2 at q = (1/5, 0, 0), ×6, 29 cm⁻¹, 3.4 km/s, 7.1 ps, 3.9%; branch 2 at q = (0, 1/5, 1/5), ×6, 38 cm⁻¹, 3.6 km/s, 7.7 ps, 3.9%; branch 1 at q = (1/5, 0, 0), ×6, 26 cm⁻¹, 3.1 km/s, 7.8 ps, 3.8%; branch 3 at q = (0, 0, 1/5), ×2, 40 cm⁻¹, 6.2 km/s, 7.8 ps, 3.7%; branch 3 at q = (1/5, 0, 1/5), ×6, 62 cm⁻¹, 5.5 km/s, 2.9 ps, 3.4%; branch 3 at q = (0, 1/5, 1/5), ×6, 61 cm⁻¹, 5.5 km/s, 2.8 ps, 3.3%. The modes nearest Γ also stand for the longer waves that the mesh misses, so their shares, and those of the lowest frequencies, depend on the mesh. The four-phonon rates are sampled at random, so the lifetime and share of a mode that is scattered mostly that way can be far off.", "It would be 19% higher without four-phonon scattering, the same with one isotope of each element, and the same by relaxation times. Tunnelling between modes gives 42% of it, or 0.74 W/(m K), which is left out of the shares of the heat above. Our own correction for the longest sound waves, which phono3py's mesh samples poorly, gives 9% of the conductivity. In grains of 100 nm, whose walls scatter every phonon, it is 1.61 W/(m K), or 93% as much. That includes 0.74 W/(m K) of tunnelling, which was calculated again with the walls' scattering added to the modes' widths. Of the heat in those grains, tunnelling aside, half is carried below 68 cm⁻¹ and nine tenths below 308, and the lowest three branches carry 72%. With tunnelling, the conductivity within such a grain is 1.48 W/(m K) along a, 1.48 along b and 1.86 along c. Tunnelling isn't calculated again for the mean values without four-phonon scattering and with one isotope of each element, but is held at 0.74 W/(m K).", "By the fitted force constants, the lowest optical mode at Γ is 125 cm⁻¹, moving the atoms mostly perpendicular to c, with 74% of its kinetic energy on Os, 15% on O and 10% on Ca; and the lowest mode of the waves that double the cell, at q = (0, 1/2, 1), is 81 cm⁻¹, with 75% of its kinetic energy on O and 24% on Ca. A mode can be low because its atoms are heavy, so these shares needn't show which atom is held most loosely.", "At 600 K its phonons are strongly damped. Heat then also shifts their frequencies, which is left out, and can change the value by a third or more.", "A separate calculation of its harmonic spectrum, by frozen waves, found no imaginary mode at its own wavevectors.", "The remaining notes are on the crystal's structure and ground state.", "Without a U, the gap in r²SCAN of a compound with moments on an open d shell can be several times too narrow."]}, "run_times": {"this_property": ["Drawing of randomly displaced supercells: 3 s on 4 vCPUs (AMD EPYC).", "r²SCAN single point, 68 runs (spin-polarised): from 16 s (66 atoms, 2×2×2 k-mesh) to 73 s (110 atoms, 12 k-points) on 16 vCPUs, summing to 37 min.", "PBEsol+U single point (22 atoms, 54 k-points, spin-polarised): 13 s on 4 vCPUs (AMD EPYC).", "PBEsol+U single point (22 atoms, 175 k-points, spin-polarised): 11 s on 16 vCPUs (AMD EPYC).", "PBEsol+U relaxation (22 atoms, 54 k-points, spin-polarised, 6 steps): 11 s on 16 vCPUs (AMD EPYC).", "PBEsol+U single point with band energies, 2 runs (22 atoms, 175 k-points, spin-polarised): 12 s (bands at 14 k-points) and 17 s (bands at 47 k-points) on 16 vCPUs (AMD EPYC).", "PBEsol+U DFPT permittivity and Born charges with their ground state (22 atoms, 108 k-points, further k-points of its own for the field's response, spin-polarised): 64 s on 16 vCPUs (AMD EPYC).", "phono3py and FourPhonon, phonon Boltzmann transport with three-phonon scattering and randomly sampled four-phonon processes, after a fit of force constants to given forces (22 atoms, 375 three-phonon q-points): 4.3 min on 16 vCPUs (AMD EPYC).", "Together these used 12 vCPU-hours."]}}